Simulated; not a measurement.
{"formula": "B6C", "space_group": "R-3m", "property": "Raman spectrum", "method": {"name": "harmonic modes at Γ, from force constants by perturbation theory in r²SCAN", "program": "The DFT code, with our own scripts for the modes and their symmetries", "known_error": "In our tests on 8 metals, half of 23 measured Raman lines were met within 2.1%, but three were 13 to 15% off."}, "notes": ["Only a few kinds of bond are examined in naming a mode's motion, so it may also stretch others.", "The lines' areas aren't calculated.", "The k-points can move a metal's low modes far: in our tests a denser mesh raised one by half in one metal, and made a large imaginary one real in another."], "caution": "Some of these results are doubtful; see the notes after them.", "values": {"lines_allowed_by_symmetry": 12, "strongest_line_cm-1": null, "strongest_line_percent_of_area": null, "strongest_line_efficiency_1e-9_per_cm_per_sr": null, "total_efficiency_1e-9_per_cm_per_sr": null, "lines": [{"frequency_cm-1": 435, "symmetry": "Eg", "kinetic_energy_and_motion": "B 80%, C 20%"}, {"frequency_cm-1": 493, "symmetry": "A1g", "kinetic_energy_and_motion": "C 74%, B 26%"}, {"frequency_cm-1": 521, "symmetry": "Eg", "kinetic_energy_and_motion": "B 80%, C 20%"}, {"frequency_cm-1": 629, "symmetry": "A1g", "kinetic_energy_and_motion": "B 95%"}, {"frequency_cm-1": 713, "symmetry": "Eg", "kinetic_energy_and_motion": "B 98%"}, {"frequency_cm-1": 761, "symmetry": "Eg", "kinetic_energy_and_motion": "B 91%"}, {"frequency_cm-1": 816, "symmetry": "A1g", "kinetic_energy_and_motion": "B 85%"}, {"frequency_cm-1": 817, "symmetry": "Eg", "kinetic_energy_and_motion": "B 97%"}, {"frequency_cm-1": 963, "symmetry": "Eg", "kinetic_energy_and_motion": "B 100%"}, {"frequency_cm-1": 974, "symmetry": "A1g", "kinetic_energy_and_motion": "B 95%"}, {"frequency_cm-1": 1085, "symmetry": "A1g", "kinetic_energy_and_motion": "B 99%"}, {"frequency_cm-1": 1212, "symmetry": "Eg", "kinetic_energy_and_motion": "B 55%, C 45%; stretches B–C"}], "optical_modes_by_where_symmetry_allows_them": {"Raman": "5A1g + 7Eg", "infrared": "4A2u + 6Eu", "neither Raman nor infrared": "2A1u + 2A2g"}}, "structure": {"cell": {"a": 5.541, "c": 12.218}, "sites": [["B", "18h", 0.1125, 0.8875, 0.3886], ["B", "18h", 0.1601, 0.8399, 0.1409], ["C", "6c", 0, 0, 0.1307]], "relaxed_in": "r²SCAN", "starting_structure": "a calculated one from the Open Quantum Materials Database"}, "ground_state": {"method": "r²SCAN", "program": "dft", "energy_above_hull_meV_per_atom": 54, "magnetic_order": "none"}, "notes_on_the_results": {"notes": ["In r²SCAN the crystal has no gap, so any laser would be in resonance.", "A separate calculation of its harmonic spectrum, by frozen waves, found no imaginary mode at its own wavevectors."]}, "run_times": {"this_property": ["r²SCAN DFPT Γ-point phonons with their ground state (14 atoms, 1,024 k-points): 2.9 min on 16 vCPUs (AMD EPYC)."]}}